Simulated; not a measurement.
{"material": "amorphous C₅₆Si₄₄ at 2.537 g/cm³", "nominal_atomic_percent": {"C": 56.0, "Si": 44.0}, "how_its_cells_were_made": "Learned potentials (NEPs) cooled 6 melts of about 100 atoms (starting temperature 3700 to 4000 K) at 8.1 to 35 K/ps, at the stated density. Of several coolings of each, the amorphous one of lowest energy was annealed by the learned potential PET-MAD. The amorphous ones were 6 from the NEP fitted to PBEsol. VASP, in r²SCAN+rVV10 without spin, then relaxed each glass's atoms at 0 K. Springs hindered gas molecules from forming while it was hot. The density is an input. So fast a quench leaves far more dangling bonds than a real film has, and the composition may really crystallise or unmix.", "cell": "Number 1 of 6. One cell's values scatter about the glass's.", "atoms_in_the_cell": {"C": 56, "Si": 44}, "structure": {"method": "A learned potential's quench, last relaxed in r²SCAN+rVV10 by our DFT code.", "cubic_cell_side_angstrom": 10.77, "positions_angstrom": {"C": [[2.72, 9.85, 9.36], [5.19, 2.98, 0.78], [10.17, 9.04, 8.71], [4.64, 2.99, 9.13], [1.29, 9.55, 6.36], [3.99, 6.84, 3.17], [9.9, 7.4, 0.84], [3.91, 3.8, 0.98], [5.43, 4.45, 3.47], [8.96, 3.98, 4.93], [9.35, 7.99, 5.84], [6.35, 6.86, 5.64], [10.65, 5.46, 3.19], [6.83, 9.26, 7.92], [5.92, 3.45, 6.34], [7.62, 6.8, 3.18], [0.37, 2.68, 1.83], [3.34, 3.01, 9.55], [0.84, 6.43, 3.2], [7.58, 8.51, 0.04], [10.3, 10.42, 0.58], [10.12, 3.24, 4.74], [6.66, 9.62, 4.61], [8.21, 3.6, 8.17], [2.6, 0.36, 10.26], [5.44, 6.8, 9.4], [2.07, 8.7, 1.23], [2.92, 3.63, 0.04], [8.21, 1.24, 6.02], [6.54, 0.92, 8.48], [3.6, 0.81, 6.96], [4.95, 6.28, 8.15], [10.7, 9.21, 3.34], [1.88, 4.92, 6.79], [2.08, 7.3, 8.73], [9.0, 1.08, 3.25], [6.02, 1.65, 3.64], [0.46, 2.23, 9.6], [1.06, 1.19, 2.26], [8.75, 2.17, 10.57], [8.46, 6.41, 8.71], [3.09, 2.89, 4.5], [0.04, 4.85, 9.84], [8.08, 4.11, 1.9], [2.55, 5.96, 6.12], [4.78, 7.77, 10.29], [4.12, 8.79, 6.76], [4.97, 10.01, 1.57], [2.47, 4.13, 3.72], [9.82, 10.58, 8.29], [2.16, 1.52, 7.21], [5.89, 10.25, 8.87], [5.73, 3.34, 10.14], [7.59, 5.1, 8.35], [3.47, 10.25, 3.88], [7.91, 5.24, 0.65]], "Si": [[3.44, 7.12, 7.39], [8.05, 7.14, 1.36], [3.11, 10.02, 5.75], [10.31, 0.01, 2.53], [2.5, 6.02, 4.2], [1.28, 8.96, 8.3], [9.82, 1.44, 5.08], [8.74, 5.2, 3.36], [0.62, 3.78, 3.38], [2.79, 1.19, 3.13], [2.18, 3.1, 6.16], [10.02, 0.87, 9.98], [5.79, 6.29, 3.86], [0.47, 0.41, 6.79], [6.34, 3.21, 2.35], [7.24, 7.78, 9.1], [10.73, 8.87, 5.1], [1.42, 10.55, 0.82], [7.26, 2.35, 9.49], [2.94, 8.17, 10.25], [7.83, 3.08, 6.35], [3.86, 4.84, 2.55], [5.1, 3.04, 4.67], [9.52, 8.91, 10.59], [9.75, 3.35, 9.3], [7.81, 7.86, 4.74], [9.7, 7.38, 7.59], [5.91, 8.65, 6.26], [4.1, 0.95, 1.0], [5.35, 10.52, 3.39], [4.11, 10.09, 8.15], [5.18, 2.05, 7.55], [6.59, 5.09, 10.0], [0.48, 7.94, 2.13], [3.54, 8.8, 2.44], [8.0, 0.07, 7.54], [2.1, 1.77, 9.05], [9.46, 5.96, 10.43], [5.83, 9.26, 0.03], [0.89, 5.85, 8.32], [9.17, 2.51, 1.67], [1.0, 3.53, 0.16], [6.17, 5.42, 7.02], [7.48, 0.66, 4.38]]}}, "density": {"method": "It's an input.", "g_per_cm3": 2.54}, "pressure": {"method": "The static pressure at that density, in r²SCAN+rVV10 by our DFT code.", "known_error": "It was within 1.5 GPa of VASP's in 19 films. It depends on the quench, and isn't a prediction of a deposited film's stress.", "caution": "Some of these results are doubtful; see the notes after them.", "gpa": -14.0, "notes_on_the_results": {"caution": ["At this density the quenched network is strongly stretched, so the values below aren't those of a film that is free of stress."]}}, "thermal_conductivity": {"method": "Calculated by the harmonic theory of Allen and Feldman, in r²SCAN+rVV10 without spin, by our plane-wave PAW DFT code. That relaxed the cell's atoms again at its volume, to 0.003 eV/Å, and found its force constants by perturbation theory, at 500 eV and the k-point (¼, ¼, ¼). They were interpolated to 4×4×4 wavevectors. The long-ranged forces of the Born charges are left out in this cell, where the filled and empty levels at that k-point, which may be a defect's, lie within 0.5 eV, and the levels there are smeared by 0.05 eV. A mode's diffusivity sums its couplings to the others by the heat flux, and we gave that sum's delta function a Gaussian's standard deviation of 1.7 meV, which is four spacings of the lower half of the modes. The modes have Bose–Einstein statistics, and the structure is frozen at every temperature. Anharmonicity, the long free paths of sound waves, any electrons' heat and a film's interfaces are left out.", "known_error": "It failed its check, and can read far too low. For 17 films of silicon nitride, silicon and carbon at room temperature, it gave a median 0.7 of the measured value, and 0.4 to 1.0 for eight in ten. It told them apart no better than one constant does. Hydrogenated silicon came out at a third of the measured value, and a bulk diamond-like carbon at under a tenth. Three carbon films read 0.8 to 1.5 at room temperature, and 0.4 to 0.9 at 100 K.", "cautions": ["Some of these results are doubtful; see the notes after them."], "at_300_k_w_per_m_k": 1.25, "along_x_y_and_z_at_300_k_w_per_m_k": [1.36, 1.15, 1.24], "by_temperature_w_per_m_k": {"100 K": 0.533, "150 K": 0.823, "200 K": 1.02, "250 K": 1.16, "300 K": 1.25, "400 K": 1.36, "500 K": 1.42, "600 K": 1.46}, "notes_on_the_results": {"cautions": ["In this cell, halving or doubling the Gaussian changes the value at 300 K by 15%.", "In this cell, halving or doubling the Gaussian changes the value at 100 K by 31%."]}}, "run_times": ["r²SCAN+rVV10 relaxation, perturbation theory and Allen–Feldman sums in our DFT code (100 atoms): 521 s on 16 vCPUs (AMD EPYC)."]}